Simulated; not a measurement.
{"formula": "BiCuF6", "space_group": "R-3", "property": "electric field gradients and quadrupole couplings", "method": {"name": "r²SCAN+U (U = 3 eV on Cu)", "program": "dft", "known_error": "In our tests on 74 crystals, none a known magnet or with a U, 83 quadrupole couplings lay typically 10% from the measured ones, but small ones can be far off, and in four salts with nearly degenerate d orbitals Fe's Mössbauer splittings were mostly 1.6 to 3 times too large."}, "notes": ["The gradients are for atoms at rest. Vzz is the tensor's principal value of largest size. A coupling is the size of eQVzz/h, for the isotope's tabulated quadrupole moment Q (Stone, IAEA, INDC(NDS)-0833, 2021, and for Bi arXiv:2503.19488). The gradients are calculated with harder PAW data than usual, which can change the gradients at elements other than Bi by about a tenth.", "Spin–orbit coupling is left out, which can move the gradients at and beside Bi. In our tests it moved some heavy elements' by next to nothing, and Bi's in Bi₂Se₃ by over half.", "The gradients are those of the magnetic state, whose order, uneven filling of the orbitals or slight distortion can give a site a gradient or an asymmetry that the structure's symmetry forbids. Where it makes a site's atoms differ, the largest is given. An NQR line leaves out the hyperfine field of that order, which would split it.", "The remaining notes are on the crystal's structure and ground state.", "In our tests on five chlorides and bromides, the gap in r²SCAN with a U was up to 1.5 eV too narrow. We have tested no fluoride, whose gap may be several eV too narrow.", "r²SCAN+U can choose the wrong magnetic order, or give one to a crystal that really has none.", "Where Cu is beyond divalent, the gap and the moments can be false: r²SCAN with a U gave both to LaCuO₃, whose films are paramagnetic metals (Wang et al., arXiv:2504.07369, 2025)."], "caution": "The crystal's structure or ground state is in some doubt; see the notes after the results.", "structure": {"cell": {"a": 5.221, "c": 14.46}, "sites": [["Bi", "3a", 0, 0, 0], ["Cu", "3b", 0, 0, 0.5], ["F", "18f", 0.0372, 0.3744, 0.2431]], "relaxed_in": "r²SCAN+U (U = 3 eV on Cu)", "starting_structure": "a calculated one, made by putting other elements into a structure from the Materials Project or the Crystallography Open Database and relaxing it with the learned potential PET-OMat"}, "values": {"sites": {"Bi": {"Vzz_1e21_V_per_m2": -2.92, "asymmetry": 0.46, "Vzz_axis": "at 51° to its shortest bond (to F)", "isotope": "209Bi", "quadrupole_coupling_size_MHz": 29.8, "highest_NQR_line_MHz": 4.88}, "Cu": {"Vzz_1e21_V_per_m2": -0.28, "asymmetry": 0.24, "isotope": "63Cu", "quadrupole_coupling_size_MHz": 1.47, "highest_NQR_line_MHz": 0.742}, "F": {"Vzz_1e21_V_per_m2": 14.5, "asymmetry": 0.24}}}, "ground_state": {"method": "r²SCAN+U", "program": "dft", "energy_above_hull_meV_per_atom": 33, "magnetic_order": "antiferromagnetic"}, "notes_on_the_results": {"notes": ["By Löwdin's projections, Bi's p orbital along the axis of Vzz holds 0.40 electrons, and the two across it 0.39 each on average. These counts move charge from anions to cations, so they compare only between sites with like neighbours, and to about 0.03 electron. In our tests an imbalance of under 0.2 electron followed the gradient poorly.", "The remaining notes are on the crystal's structure and ground state.", "In its magnetic order, a distortion strains the crystal by up to 0.2%, which is averaged out in the structure that is given."]}, "run_times": {"this_property": ["r²SCAN+U single point with electric field gradients (16 atoms, 168 k-points, spin-polarised, 800 eV cutoff): 69 s on 16 vCPUs (AMD EPYC).", "r²SCAN+U single point (16 atoms, 168 k-points, spin-polarised): 25 s on 16 vCPUs (AMD EPYC).", "Together these used 25 vCPU-minutes."]}}